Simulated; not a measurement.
{"formula": "C19H10ClNO4", "space_group": "Cc", "property": "effective masses", "method": {"name": "r²SCAN+rVV10 without spin–orbit coupling or phonons, as the bare bands' conductivity masses, averaged over each edge's carriers at 300 K", "program": "The DFT code and BoltzTraP2 26.3.1"}, "notes": ["A carrier's mass is the harmonic mean over directions.", "The distance to the next band is the least at one k-point, among the states within 0.1 eV of the edge."], "caution": "The crystal's structure or ground state is in some doubt; see the notes after the results.", "values": {"electron_mass_mₑ": 6.3, "electron_masses_by_direction_mₑ": {"at 4° from a": 4.5, "along b": 5.0, "at 4° from the normal to the ab plane": 18}, "electron_density_of_states_mass_mₑ": 8.6, "effective_density_of_conduction_states_at_300_K_per_cm3": 6.3e+20, "conduction_bottom_at": "Γ", "distance_to_the_next_conduction_band_eV": 0.0, "hole_mass_mₑ": 3.6, "hole_masses_by_direction_mₑ": {"at 8° from c": 1.4, "at 8° from the normal to the bc plane": 14, "along b": 17}, "hole_density_of_states_mass_mₑ": 6.2, "effective_density_of_valence_states_at_300_K_per_cm3": 3.8e+20, "valence_top_at": "Γ", "distance_to_the_next_valence_band_eV": 0.04}, "structure": {"cell": {"a": 10.869, "b": 10.127, "c": 13.522, "beta": 108.58}, "sites": [["C", "4a", 0, 0.0147, 0], ["C", "4a", 0.0025, 0.3208, 0.6539], ["C", "4a", 0.0449, 0.0444, 0.1099], ["C", "4a", 0.0781, 0.328, 0.2982], ["C", "4a", 0.0926, 0.2952, 0.514], ["C", "4a", 0.104, 0.2812, 0.6189], ["C", "4a", 0.1013, 0.3528, 0.0344], ["C", "4a", 0.143, 0.3795, 0.1418], ["C", "4a", 0.1796, 0.3819, 0.9745], ["C", "4a", 0.1844, 0.2679, 0.367], ["C", "4a", 0.2014, 0.253, 0.4774], ["C", "4a", 0.2637, 0.4371, 0.1887], ["C", "4a", 0.3004, 0.4383, 0.0217], ["C", "4a", 0.3442, 0.4662, 0.1289], ["C", "4a", 0.3769, 0.1126, 0.9802], ["C", "4a", 0.3904, 0.1245, 0.0854], ["C", "4a", 0.4644, 0.1374, 0.8337], ["C", "4a", 0.4709, 0.4783, 0.6717], ["C", "4a", 0.4777, 0.1533, 0.9444], ["H", "4a", 0.0077, 0.0409, 0.2551], ["H", "4a", 0.0105, 0.3079, 0.7353], ["H", "4a", 0.0062, 0.3097, -0.0008], ["H", "4a", 0.1419, 0.0838, 0.1408], ["H", "4a", 0.1494, 0.3597, 0.8918], ["H", "4a", 0.1919, 0.238, 0.6714], ["H", "4a", 0.2964, 0.4624, 0.2709], ["H", "4a", 0.2892, 0.0715, 0.9261], ["H", "4a", 0.3134, 0.0905, 0.1136], ["H", "4a", 0.4595, 0.1353, 0.6548], ["O", "4a", 0.0597, 0.0287, 0.9386], ["O", "4a", 0.3016, 0.2062, 0.5383], ["O", "4a", 0.3653, 0.0964, 0.7692], ["O", "4a", 0.3755, 0.4637, 0.9602], ["N", "4a", 0.0555, 0.3539, 0.196], ["Cl", "4a", 0.3027, 0.1948, 0.326]], "relaxed_in": "r²SCAN+rVV10", "starting_structure": "a measured one from the Crystallography Open Database"}, "ground_state": {"method": "r²SCAN+rVV10", "program": "dft", "energy_above_hull_meV_per_atom": 286, "magnetic_order": "none"}, "notes_on_the_results": {"notes": ["The remaining notes are on the crystal's structure and ground state.", "In our tests on crystals of molecules, so narrow a gap in r²SCAN+rVV10 was typically 25 to 40% narrower than HSE06's, which may itself be too narrow."], "on_the_method": {"known_error": "We have no test on crystals of molecules or on bands as narrow as its electrons' and holes', whose masses depend strongly on the functional, and whose real carriers often hop as small polarons."}}, "run_times": {"this_property": ["r²SCAN+rVV10 single point with band energies, 7 runs (70 atoms, 18 k-points): from 21 s (bands at 1 k-point) to 5.5 min (bands at 320 k-points) on 16 vCPUs (Intel Xeon), summing to 19 min.", "BoltzTraP2, band interpolation and Boltzmann transport (70 atoms, 4 bands, 547 irreducible k-points): 11 s on 4 vCPUs (AMD EPYC).", "Together these used 5.0 vCPU-hours."]}}